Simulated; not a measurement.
{"formula": "Ba4Bi3NiO12", "space_group": "Im-3m", "property": "orbital make-up of the electronic states", "method": {"name": "r²SCAN+U (U = 2.4 eV on Ni), with Löwdin's projections of the states", "program": "our DFT code", "known_error": "In our tests on eleven compounds of Cr to Ni, VASP's U, which acts on other orbitals than our DFT code's, gave the d states 1 to 9 points more of the valence edge, in one made the lowest empty state another band's, and moved the d states' centre up by up to 0.4 eV and the anion's p down by up to 0.6 in the five where those were compared, while another choice of orbitals often changes a share by 10 to 60% of itself."}, "notes": ["Our DFT code projects the states on free atoms' orbitals, made orthogonal by Löwdin's method, and our own script averages over energy, so counts and shares are approximate.", "A shell's centre is the mean energy of the middle 80% of its filled states, over all its element's atoms, and its marks are the means around their 10% and 90% points. Its count includes its share of the bonds, so a formally empty shell has one too.", "What a shell has below the lowest energy that is counted, as in the 2s bands of N, O and F, is left out, so its count can be short.", "Energies are from the Fermi level, and states are counted down to −12 eV, or −17 for Ba 5p and Bi 6s. A shell may have gaps between its marks, so its centre is a mean and needn't be a level. Weight in a distant band can pull a mark far out, and the centre too.", "The U lowers the filled states of the shell that it acts on and raises the empty ones, so these figures depend on its size.", "Densities of states are of both spins, and are converged to about 5%, except beside narrow peaks and in dips. Those at the Fermi level are averaged over about 0.1 eV, so beside a steep edge they take in its tail.", "The rest of the states lies in shells that aren't named, such as most elements' outer s, or in no orbital, as between the atoms. Most metals' empty p shells aren't projected on, so their neighbours' counts and shares take in part of that weight.", "The empty d shell of Ba is projected on for the shares, and not for the counts.", "The d shell of Ba is wide enough to take in part of the neighbours' states, so its weight at the Fermi level can be too high.", "These states are calculated without spin–orbit coupling, which would split Ba 5p and Bi 6p.", "The remaining notes are on the crystal's structure and ground state.", "r²SCAN+U can choose the wrong magnetic order, or give one to a crystal that really has none."], "caution": "The crystal's structure or ground state is in some doubt; see the notes after the results.", "values": {"filled_shells": {"Ba 5p": {"electrons_per_atom": 5.9, "centre_eV": -12.19, "lower_mark_eV": -12.4, "upper_mark_eV": -11.7}, "Bi 6s": {"electrons_per_atom": 1.1, "centre_eV": -9.79, "lower_mark_eV": -11.6, "upper_mark_eV": -3.1}, "Bi 6p": {"electrons_per_atom": 1.1, "centre_eV": -5.47, "lower_mark_eV": -7.5, "upper_mark_eV": -3.1}, "Ni 3d": {"electrons_per_atom": 8.1, "centre_eV": -4.07, "lower_mark_eV": -6.0, "upper_mark_eV": -2.0}, "O 2p": {"electrons_per_atom": 5.1, "centre_eV": -3.18, "lower_mark_eV": -6.0, "upper_mark_eV": -1.8}}, "states_at_the_fermi_level_per_eV_per_atom": 0.075, "mean_states_per_eV_per_atom_in_ranges_from_the_fermi_level": {"−1.5 to 0 eV": 0.033, "−0.3 to 0 eV": 0.053, "0 to 0.3 eV": 0.12, "0 to 1.5 eV": 0.093}, "shares_at_the_fermi_level_percent": {"O 2p": 60, "Bi 6s": 25, "Ni 3d": 3, "Bi 6p": 3, "the rest": 8}, "states_at_the_fermi_level_per_eV_per_atom_of_its_element": {"Ba 5d": 0.002, "Bi 6s": 0.13, "Bi 6p": 0.015, "Ni 3d": 0.052, "O 2p": 0.075}}, "structure": {"cell": {"a": 8.484}, "sites": [["Ba", "8c", 0.25, 0.25, 0.25], ["Bi", "6b", 0, 0.5, 0.5], ["Ni", "2a", 0, 0, 0], ["O", "12d", 0.25, 0, 0.5], ["O", "12e", 0.2519, 0, 0]], "relaxed_in": "r²SCAN+U (U = 2.4 eV on Ni)", "starting_structure": "a calculated one from the Alexandria database"}, "ground_state": {"method": "r²SCAN+U", "program": "our DFT code", "energy_above_hull_meV_per_atom": 17, "magnetic_order": "antiferromagnetic"}, "notes_on_the_results": {"notes": ["Within 1.5 eV of the Fermi level the density of states, per eV and atom and averaged over about 0.1 eV, is highest (0.21) at +0.55 eV. It stays above half of that from +0.08 to +0.68 eV. Within 1.5 eV of the Fermi level it is lowest (0.013) at −1.35 eV.", "The remaining notes are on the crystal's structure and ground state.", "The electrons with a U may settle in several states, and this is the lowest that a search found in this cell.", "The crystal comes out as a metal with its U, which suits insulators: a U favours moments, and an order of charges or orbitals that would open a gap can be missed."]}, "run_times": {"this_property": ["Our DFT code, r²SCAN+U single point with density of states, 2 runs (40 atoms, 5×5×5 k-mesh, 8×8×8 k-mesh for the density of states, spin-polarised): 1.9 to 2.6 min each on 16 vCPUs (Intel Xeon).", "Of these, the runs added for the analysis of the shells (methods run: r²SCAN+U) used 42 vCPU-minutes.", "Of these, the runs added for the analysis of the Fermi level (methods run: r²SCAN+U) used 31 vCPU-minutes.", "A calculation may also rest on runs that weren't added for it."]}}